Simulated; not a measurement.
{"formula": "Li3LaBi2S6", "space_group": "C2/m", "property": "Bader charges", "method": {"name": "r²SCAN, with Bader's analysis of the density", "program": "our DFT code", "known_error": "In our tests on over 100 crystals, our DFT code's and VASP's mean charges of an element differed by 0.01 e in the median, and by about 0.3 e at most, in perchlorates, where our DFT code's match a calculation with all the electrons."}, "notes": ["Sites are numbered by element in the order of the structure's list, and are given only where an element's atoms differ by 0.05 e or more.", "A Bader charge is not an oxidation state: in a salt it's usually smaller, and in an alloy it also counts how the atoms share the space.", "Our own script averages the atoms' charges, and gives any maximum of the density on a bond between two like atoms of a non-metal or metalloid to those atoms.", "The values leave out spin–orbit coupling.", "The remaining notes are on the crystal's structure and ground state.", "Without spin–orbit coupling, the gap in r²SCAN of a compound of Pb, Bi or Po can be far wider than the real one, as it is in PbTe and Bi₂Te₃.", "With spin–orbit coupling a gap in r²SCAN is usually too narrow, so it needn't be nearer the real one than the gap without."], "values": {"mean_charges_e": {"Li": 0.91, "La": 1.91, "Bi": 1.36, "S": -1.23}, "charges_of_unlike_sites_e": {"S1": -1.19, "S2": -1.25}, "mean_basin_volumes_Å3": {"Li": 4.1, "La": 20.8, "Bi": 21.4, "S": 31.8}}, "structure": {"cell": {"a": 6.966, "b": 12.155, "c": 6.679, "beta": 109.39}, "sites": [["Li", "2a", 0, 0, 0], ["Li", "4g", 0, 0.311, 0], ["La", "2d", 0, 0.5, 0.5], ["Bi", "4h", 0, 0.1646, 0.5], ["S", "4i", 0.2397, 0, 0.7581], ["S", "8j", 0.2472, 0.1693, 0.2403]], "relaxed_in": "r²SCAN", "starting_structure": "a calculated one from the Alexandria database"}, "ground_state": {"method": "r²SCAN", "program": "our DFT code", "energy_above_hull_meV_per_atom": 19, "magnetic_order": "none"}, "run_times": {"this_property": ["Our DFT code, r²SCAN single point with Bader charges (12 atoms, 135 k-points): 17 s on 4 vCPUs (AMD EPYC)."]}}